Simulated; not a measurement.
{"formula": "KI", "space_group": "Fm-3m", "property": "the elastic constants, and the bulk, shear and Young's moduli", "method": {"name": "small strains, starting from the crystal as relaxed in r²SCAN", "program": "our DFT code", "run_in": "r²SCAN", "as_run": ["Our DFT code strained the relaxed crystal, in r²SCAN."], "in_general": "The cell is strained slightly along each independent direction, its atoms are relaxed, and the elastic constants are read from the stresses, in the ground state's own method and magnetic order. The moduli are Hill's means for a dense polycrystal at 0 K. They say how a perfect crystal gives at first, and nothing of when it yields or breaks. Our DFT code, VASP or ABINIT gives the forces and stresses, and our own scripts fit the constants to them. Outside our DFT code they also relax the atoms, and they correct VASP's stress for its cutoff."}, "notes": ["Our DFT code strained the relaxed crystal, in r²SCAN."], "caution": "Some of these results are doubtful; see the notes after them.", "values": {"bulk_modulus_in_GPa": 12, "shear_modulus_in_GPa": 7, "Young's_modulus_in_GPa": 17}, "structure": {"cell": {"a": 7.093}, "sites": [["K", "4a", 0, 0, 0], ["I", "4b", 0.5, 0.5, 0.5]], "relaxed_in": "r²SCAN", "starting_structure": "a measured one from the Crystallography Open Database"}, "notes_on_the_results": {"notes": ["Elastic constants in GPa (atoms relaxed under strains of about 1%): C₁₁ = 30.4, C₁₂ = 3.4, C₄₄ = 3.9.", "A polycrystal, by Hill's mean: bulk modulus 12.4 GPa, shear modulus 6.6 GPa, Young's modulus 16.9 GPa, Poisson's ratio 0.27. The crystal is so anisotropic that the mean is only a rough guide, since Reuss's and Voigt's bounds put the shear modulus between 5.5 and 7.8 GPa."]}, "run_times": {"this_calculation": ["Our DFT code, r²SCAN relaxation in a fixed cell for the elastic constants, 2 runs (2 atoms, 6×6×6 k-mesh, 1 step): 5 to 6 s each on 4 vCPUs (Intel Xeon)."]}}